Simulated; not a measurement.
{"series": "Core levels after adsorption of TiCl4 on monoclinic HfO₂(001)", "what_changes": "how the surface is ended", "about": "These values are gathered from the members' own records, and the series may have further members that aren't given here. A pair of members is compared in the methods that have both. The methods disagree on it if two put it in opposite orders, each by more than any stated margin, and it's otherwise too close to tell if one is within that margin. Signs are counted likewise. A percentage is null where the mean size is within the margin. Agreement between methods doesn't show that they're right.", "quantities": [{"quantity": "Ti 2p3/2 binding energy from the clean face's vacuum level, in eV", "methods_and_checks": ["Plane-wave PAW DFT in VASP 6.6.1, as the difference of total energies with and without a core hole, corrected on a surface for the hole's periodic images. Each functional takes the same structure, which r²SCAN+rVV10 in our DFT code relaxed, mostly from a learned potential's proposal. Each element's binding energies are tied to one measured line, so the functionals' agreement on their size shows little, and it's their changes between members that test them. The runs have a frozen core, and on our test molecules r²SCAN's 2p shifts of Al, Si, P and S were on average 6 to 7% larger than all-electron PySCF's, by up to 0.6 eV, and some metals' were off by as large a share or more. A small shift whose initial- and final-state parts nearly cancel can be off by a larger one. A member with unlike atoms of an element gives the sort that its note names. Unless the quantity names an element, that atom can be of another element from one member to the next, as the one that binds comes first. Outside metals each face has its own zero, its vacuum level, so a change of binding energy between faces includes that of their potentials, and spectra wouldn't show it as it stands. Members can differ in their site and coverage, and their own records have the known errors."], "members": [{"member": "bare monoclinic HfO₂(001)", "note": "2p3/2 of Ti in TiCl4, bonded to 4 Cl, and to O of the surface; its own record has a doubt; its sort is unchecked against measurements. Its energy was slow to settle, probably as electrons drifted into a level that the hole pulls down, so every functional's value may include some or all of that transfer.", "r²SCAN": 463.48, "HSE06": 463.65, "PBEsol": 463.06}, {"member": "fluorinated monoclinic HfO₂(001), with 7.6 bridging F per nm²", "note": "2p3/2 of Ti in TiCl4, bonded to 4 Cl, and to O of the surface; its own record has a doubt; its sort is unchecked against measurements. Its energy was slow to settle, probably as electrons drifted into a level that the hole pulls down, so every functional's value may include some or all of that transfer.", "HSE06": 464.13, "PBEsol": 463.54}]}, {"quantity": "shift from free TiCl4's Ti bonded to 4 Cl, in eV", "methods_and_checks": ["Plane-wave PAW DFT in VASP 6.6.1, as the difference of total energies with and without a core hole, corrected on a surface for the hole's periodic images. Each functional takes the same structure, which r²SCAN+rVV10 in our DFT code relaxed, mostly from a learned potential's proposal. Each element's binding energies are tied to one measured line, so the functionals' agreement on their size shows little, and it's their changes between members that test them. The runs have a frozen core, and on our test molecules r²SCAN's 2p shifts of Al, Si, P and S were on average 6 to 7% larger than all-electron PySCF's, by up to 0.6 eV, and some metals' were off by as large a share or more. A small shift whose initial- and final-state parts nearly cancel can be off by a larger one. A member with unlike atoms of an element gives the sort that its note names. Unless the quantity names an element, that atom can be of another element from one member to the next, as the one that binds comes first. Outside metals each face has its own zero, its vacuum level, so a change of binding energy between faces includes that of their potentials, and spectra wouldn't show it as it stands. Members can differ in their site and coverage, and their own records have the known errors."], "members": [{"member": "bare monoclinic HfO₂(001)", "note": "2p3/2 of Ti in TiCl4, bonded to 4 Cl, and to O of the surface; counted from free TiCl4's Ti bonded to 4 Cl; its own record has a doubt; its sort is unchecked against measurements. Its energy was slow to settle, probably as electrons drifted into a level that the hole pulls down, so every functional's value may include some or all of that transfer.", "r²SCAN": -1.48, "HSE06": -1.3, "PBEsol": -1.49}, {"member": "fluorinated monoclinic HfO₂(001), with 7.6 bridging F per nm²", "note": "2p3/2 of Ti in TiCl4, bonded to 4 Cl, and to O of the surface; counted from free TiCl4's Ti bonded to 4 Cl; its own record has a doubt; its sort is unchecked against measurements. Its energy was slow to settle, probably as electrons drifted into a level that the hole pulls down, so every functional's value may include some or all of that transfer.", "HSE06": -0.83, "PBEsol": -1.02}]}, {"quantity": "Cl 2p3/2 binding energy from the clean face's vacuum level, in eV", "methods_and_checks": ["Plane-wave PAW DFT in VASP 6.6.1, as the difference of total energies with and without a core hole, corrected on a surface for the hole's periodic images. Each functional takes the same structure, which r²SCAN+rVV10 in our DFT code relaxed, mostly from a learned potential's proposal. Each element's binding energies are tied to one measured line, so the functionals' agreement on their size shows little, and it's their changes between members that test them. The runs have a frozen core, and on our test molecules r²SCAN's 2p shifts of Al, Si, P and S were on average 6 to 7% larger than all-electron PySCF's, by up to 0.6 eV, and some metals' were off by as large a share or more. A small shift whose initial- and final-state parts nearly cancel can be off by a larger one. A member with unlike atoms of an element gives the sort that its note names. Unless the quantity names an element, that atom can be of another element from one member to the next, as the one that binds comes first. Outside metals each face has its own zero, its vacuum level, so a change of binding energy between faces includes that of their potentials, and spectra wouldn't show it as it stands. Members can differ in their site and coverage, and their own records have the known errors."], "members": [{"member": "bare monoclinic HfO₂(001)", "note": "2p3/2 of Cl in TiCl4, bonded to Ti, and to 2 Hf of the surface; its sort is unchecked against measurements", "r²SCAN": 204.92, "HSE06": 204.98, "PBEsol": 204.91}, {"member": "fluorinated monoclinic HfO₂(001), with 7.6 bridging F per nm²", "note": "2p3/2 of Cl in TiCl4, bonded to Ti, and to Hf of the surface; its sort is unchecked against measurements", "r²SCAN": 204.58, "HSE06": 204.66, "PBEsol": 204.57}], "agreement": {"margin": 0.1, "all methods": {"on_each_member's_sign": {"agree": 2, "disagree": 0}, "on_each_pair's_order": {"agree": 1, "disagree": 0}}, "HSE06 against r²SCAN": {"on_each_member's_sign": {"agree": 2, "disagree": 0}, "on_each_pair's_order": {"agree": 1, "disagree": 0}, "mean_difference": 0.07, "mean_absolute_difference_as_percent_of_the_mean_size": 0.0, "mean_absolute_difference_in_changes_between_members_as_percent_of_their_mean_size": 5.9}, "PBEsol against r²SCAN": {"on_each_member's_sign": {"agree": 2, "disagree": 0}, "on_each_pair's_order": {"agree": 1, "disagree": 0}, "mean_difference": -0.01, "mean_absolute_difference_as_percent_of_the_mean_size": 0.0, "mean_absolute_difference_in_changes_between_members_as_percent_of_their_mean_size": 0.0}}}, {"quantity": "shift from free TiCl4's Cl bonded to Ti, in eV", "methods_and_checks": ["Plane-wave PAW DFT in VASP 6.6.1, as the difference of total energies with and without a core hole, corrected on a surface for the hole's periodic images. Each functional takes the same structure, which r²SCAN+rVV10 in our DFT code relaxed, mostly from a learned potential's proposal. Each element's binding energies are tied to one measured line, so the functionals' agreement on their size shows little, and it's their changes between members that test them. The runs have a frozen core, and on our test molecules r²SCAN's 2p shifts of Al, Si, P and S were on average 6 to 7% larger than all-electron PySCF's, by up to 0.6 eV, and some metals' were off by as large a share or more. A small shift whose initial- and final-state parts nearly cancel can be off by a larger one. A member with unlike atoms of an element gives the sort that its note names. Unless the quantity names an element, that atom can be of another element from one member to the next, as the one that binds comes first. Outside metals each face has its own zero, its vacuum level, so a change of binding energy between faces includes that of their potentials, and spectra wouldn't show it as it stands. Members can differ in their site and coverage, and their own records have the known errors."], "members": [{"member": "bare monoclinic HfO₂(001)", "note": "2p3/2 of Cl in TiCl4, bonded to Ti, and to 2 Hf of the surface; counted from free TiCl4's Cl bonded to Ti; its sort is unchecked against measurements", "r²SCAN": -1.11, "HSE06": -1.09, "PBEsol": -1.12}, {"member": "fluorinated monoclinic HfO₂(001), with 7.6 bridging F per nm²", "note": "2p3/2 of Cl in TiCl4, bonded to Ti, and to Hf of the surface; counted from free TiCl4's Cl bonded to Ti; its sort is unchecked against measurements", "r²SCAN": -1.44, "HSE06": -1.41, "PBEsol": -1.46}], "agreement": {"margin": 0.1, "all methods": {"on_each_member's_sign": {"agree": 2, "disagree": 0}, "on_each_pair's_order": {"agree": 1, "disagree": 0}}, "HSE06 against r²SCAN": {"on_each_member's_sign": {"agree": 2, "disagree": 0}, "on_each_pair's_order": {"agree": 1, "disagree": 0}, "mean_difference": 0.025, "mean_absolute_difference_as_percent_of_the_mean_size": 2.0, "mean_absolute_difference_in_changes_between_members_as_percent_of_their_mean_size": 3.0}, "PBEsol against r²SCAN": {"on_each_member's_sign": {"agree": 2, "disagree": 0}, "on_each_pair's_order": {"agree": 1, "disagree": 0}, "mean_difference": -0.015, "mean_absolute_difference_as_percent_of_the_mean_size": 1.2, "mean_absolute_difference_in_changes_between_members_as_percent_of_their_mean_size": 3.0}}}, {"quantity": "shift from the substrate's own line, of a surface atom that the species has changed, in eV", "methods_and_checks": ["Plane-wave PAW DFT in VASP 6.6.1, as the difference of total energies with and without a core hole, corrected on a surface for the hole's periodic images. Each functional takes the same structure, which r²SCAN+rVV10 in our DFT code relaxed, mostly from a learned potential's proposal. Each element's binding energies are tied to one measured line, so the functionals' agreement on their size shows little, and it's their changes between members that test them. The runs have a frozen core, and on our test molecules r²SCAN's 2p shifts of Al, Si, P and S were on average 6 to 7% larger than all-electron PySCF's, by up to 0.6 eV, and some metals' were off by as large a share or more. A small shift whose initial- and final-state parts nearly cancel can be off by a larger one. A member with unlike atoms of an element gives the sort that its note names. Unless the quantity names an element, that atom can be of another element from one member to the next, as the one that binds comes first. Outside metals each face has its own zero, its vacuum level, so a change of binding energy between faces includes that of their potentials, and spectra wouldn't show it as it stands. Members can differ in their site and coverage, and their own records have the known errors."], "members": [{"member": "bare monoclinic HfO₂(001)", "note": "4f7/2 of surface Hf bonded to 5 O, and to Cl of the species; its sort is unchecked against measurements", "r²SCAN": -0.05, "HSE06": -0.03, "PBEsol": -0.04}, {"member": "fluorinated monoclinic HfO₂(001), with 7.6 bridging F per nm²", "note": "4f7/2 of surface Hf bonded to 4 O and 2 F, and to Cl of the species; the mean of 1 at 0.06 and 1 at 0.50 in r²SCAN; its sort is unchecked against measurements", "r²SCAN": 0.28, "HSE06": 0.3, "PBEsol": 0.26}], "agreement": {"margin": 0.1, "all methods": {"on_each_member's_sign": {"agree": 1, "disagree": 0, "too_close_to_tell": 1}, "on_each_pair's_order": {"agree": 1, "disagree": 0}}, "HSE06 against r²SCAN": {"on_each_member's_sign": {"agree": 1, "disagree": 0, "too_close_to_tell": 1}, "on_each_pair's_order": {"agree": 1, "disagree": 0}, "mean_difference": 0.02, "mean_absolute_difference_as_percent_of_the_mean_size": 12.1, "mean_absolute_difference_in_changes_between_members_as_percent_of_their_mean_size": 0.0}, "PBEsol against r²SCAN": {"on_each_member's_sign": {"agree": 1, "disagree": 0, "too_close_to_tell": 1}, "on_each_pair's_order": {"agree": 1, "disagree": 0}, "mean_difference": -0.005, "mean_absolute_difference_as_percent_of_the_mean_size": 9.1, "mean_absolute_difference_in_changes_between_members_as_percent_of_their_mean_size": 9.1}}}]}